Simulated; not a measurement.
{"formula": "Na6(SO4)2IF", "space_group": "Fm-3m", "property": "Bader charges", "method": {"name": "r²SCAN, with Bader's analysis of the density", "program": "our DFT code", "known_error": "In our tests on over 100 crystals, our DFT code's and VASP's mean charges of an element differed by 0.01 e in the median, and by about 0.3 e at most, in perchlorates, where our DFT code's match a calculation with all the electrons."}, "notes": ["A Bader charge is not an oxidation state: in a salt it's usually smaller, and in an alloy it also counts how the atoms share the space.", "Our own script averages the atoms' charges, and gives any maximum of the density on a bond between two like atoms of a non-metal or metalloid to those atoms.", "The values leave out spin–orbit coupling.", "The remaining notes are on the crystal's structure and ground state.", "The gap in r²SCAN is typically 20 to 30% too narrow, by our tests."], "values": {"mean_charges_e": {"Na": 0.89, "S": 4.06, "I": -0.79, "O": -1.47, "F": -0.87}, "mean_basin_volumes_Å3": {"Na": 8.5, "S": 3.6, "I": 51.9, "O": 18.1, "F": 13.2}}, "structure": {"cell": {"a": 10.236}, "sites": [["Na", "24e", 0.2864, 0, 0], ["S", "8c", 0.25, 0.25, 0.25], ["I", "4a", 0, 0, 0], ["O", "32f", 0.3339, 0.3339, 0.3339], ["F", "4b", 0.5, 0.5, 0.5]], "relaxed_in": "r²SCAN", "starting_structure": "a calculated one from the Open Quantum Materials Database"}, "ground_state": {"method": "r²SCAN", "program": "our DFT code", "energy_above_hull_meV_per_atom": 16, "magnetic_order": "none"}, "run_times": {"this_property": ["Our DFT code, r²SCAN single point with Bader charges (18 atoms, 5×5×5 k-mesh): 26 s on 4 vCPUs (Intel Xeon)."]}}